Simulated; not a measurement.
{"formula": "Ti4AuZn3", "space_group": "Pmma", "property": "electric field gradients and quadrupole couplings", "method": {"name": "r²SCAN", "program": "dft", "known_error": "These runs use the DFT code's usual PAW data, as the ground state did."}, "notes": ["The gradients are for atoms at rest. Vzz is the tensor's principal value of largest size. A coupling is the size of eQVzz/h, for the isotope's tabulated quadrupole moment Q (Stone, IAEA, INDC(NDS)-0833, 2021). A site's number counts its element's sites in the structure's order.", "Spin–orbit coupling is left out, which can move the gradients at and beside Au. In our tests it moved some heavy elements' by next to nothing, and Bi's in Bi₂Se₃ by over half.", "The gradients are those of the magnetic state, whose order, uneven filling of the orbitals or slight distortion can give a site a gradient or an asymmetry that the structure's symmetry forbids. Where it makes a site's atoms differ, the largest is given. An NQR line leaves out the hyperfine field of that order, which would split it.", "The remaining notes are on the crystal's structure and ground state.", "r²SCAN can give a metal moments that are too large, or that the real one lacks, and can choose the wrong order."], "caution": "Some of these results are doubtful; see the notes after them.", "values": {"sites": {"Ti1": {"Vzz_1e21_V_per_m2": 2.28, "asymmetry": 0.04, "isotope": "49Ti", "quadrupole_coupling_size_MHz": 13.6, "highest_NQR_line_MHz": 2.92}, "Ti2": {"Vzz_1e21_V_per_m2": 2.05, "asymmetry": 0.66, "isotope": "49Ti", "quadrupole_coupling_size_MHz": 12.2, "highest_NQR_line_MHz": 2.5}, "Au": {"Vzz_1e21_V_per_m2": -16.3, "asymmetry": 0.4, "Vzz_axis": "at 82° to its shortest bond (to Zn)", "isotope": "197Au", "quadrupole_coupling_size_MHz": 216, "highest_NQR_line_MHz": 111}, "Zn1": {"Vzz_1e21_V_per_m2": -4.94, "asymmetry": 0.35, "isotope": "67Zn", "quadrupole_coupling_size_MHz": 14.6, "highest_NQR_line_MHz": 4.27}, "Zn2": {"Vzz_1e21_V_per_m2": -1.66, "asymmetry": 0.03, "isotope": "67Zn", "quadrupole_coupling_size_MHz": 4.9, "highest_NQR_line_MHz": 1.47}, "Zn3": {"Vzz_1e21_V_per_m2": -2.48, "asymmetry": 0.82, "isotope": "67Zn", "quadrupole_coupling_size_MHz": 7.31, "highest_NQR_line_MHz": 1.99}}}, "structure": {"cell": {"a": 9.1, "b": 5.756, "c": 4.823}, "sites": [["Ti", "4g", 0, 0.2556, 0], ["Ti", "4k", 0.25, 0.2558, 0.3397], ["Au", "2c", 0, 0, 0.5], ["Zn", "2d", 0, 0.5, 0.5], ["Zn", "2e", 0.25, 0, 0.8388], ["Zn", "2f", 0.25, 0.5, 0.8374]], "relaxed_in": "r²SCAN", "starting_structure": "a calculated one from the Alexandria database"}, "ground_state": {"method": "r²SCAN", "program": "dft", "energy_above_hull_meV_per_atom": 36, "magnetic_order": "ferromagnetic"}, "notes_on_the_results": {"notes": ["By Löwdin's projections in the DFT code, Au's d orbitals hold 9.56 electrons, and dxy + dx²−y² − (dxz + dyz)/2 − dz² is +0.03, with z along the axis of Vzz. These counts move charge from anions to cations, so they compare only between sites with like neighbours, and to about 0.03 electron. A positive imbalance makes Vzz more positive, but uneven p orbitals, which aren't counted, often outweigh it.", "The gradient at Au is less sure than the known error says. Those of linear gold(I) were 11 to 38% too small, and those of square-planar gold(III) up to 1.9 mm/s off, most of all where the measured one is near zero.", "At Ti1, Ti2, Zn1, Zn2 and Zn3, a coarser mesh of k-points may change the gradient by up to a quarter, or by 0.04 × 10²¹ V/m² where it is small.", "Where the asymmetry is near 1, Vzz's sign and axis say little."]}, "run_times": {"this_property": ["r²SCAN single point with electric field gradients (16 atoms, 720 k-points, spin-polarised): 91 s on 16 vCPUs (Intel Xeon).", "r²SCAN single point with electric field gradients on a coarser k-mesh as a check (16 atoms, 336 k-points, spin-polarised): 4.3 min on 4 vCPUs (Intel Xeon).", "r²SCAN single point (16 atoms, 384 k-points, spin-polarised): 83 s on 16 vCPUs (Intel Xeon).", "Together these used 64 vCPU-minutes."]}}